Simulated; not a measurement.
{"formula": "CaAg3In2", "space_group": "P6_3/mmc", "property": "orbital make-up of the electronic states", "method": {"name": "r²SCAN, with Löwdin's projections of the states", "program": "our DFT code", "known_error": "In our tests on 61 crystals, our DFT code and VASP agreed within 0.05 eV on a centre and 1 point on a share nine times in ten, but another choice of orbitals often changes a share by 10 to 60% of itself, and typically moves a centre by 0.1 eV, or by 0.3 for an early metal's d and 0.7 for a metal's p."}, "notes": ["Our DFT code projects the states on free atoms' orbitals, made orthogonal by Löwdin's method, and our own script averages over energy, so counts and shares are approximate.", "A shell's centre is the mean energy of the middle 80% of its filled states, over all its element's atoms, and its marks are the means around their 10% and 90% points. Its count includes its share of the bonds, so a formally empty shell has one too.", "Energies are from the Fermi level, and states are counted down to −12 eV, or −17 for In 5s and In 5p. A shell may have gaps between its marks, so its centre is a mean and needn't be a level. Weight in a distant band can pull a mark far out, and the centre too.", "Densities of states are of both spins, and are converged to about 5%, except beside narrow peaks and in dips. Those at the Fermi level are averaged over about 0.1 eV, so beside a steep edge they take in its tail.", "The rest of the states lies in shells that aren't named, such as most elements' outer s, or in no orbital, as between the atoms. Most metals' empty p shells aren't projected on, so their neighbours' counts and shares take in part of that weight.", "The empty d shell of Ca is projected on for the shares, and not for the counts.", "The d shell of Ca is wide enough to take in part of the neighbours' states, so its weight at the Fermi level can be too high.", "These states are calculated without spin–orbit coupling, which would split In 5p."], "values": {"filled_shells": {"Ag 4d": {"electrons_per_atom": 9.8, "centre_eV": -5.22, "lower_mark_eV": -5.9, "upper_mark_eV": -4.4}, "In 5s": {"electrons_per_atom": 1.5, "centre_eV": -5.5, "lower_mark_eV": -8.0, "upper_mark_eV": -1.4}, "In 5p": {"electrons_per_atom": 2.5, "centre_eV": -2.78, "lower_mark_eV": -6.2, "upper_mark_eV": -0.5}}, "states_at_the_fermi_level_per_eV_per_atom": 0.43, "mean_states_per_eV_per_atom_in_ranges_from_the_fermi_level": {"−1.5 to 0 eV": 0.35, "−0.3 to 0 eV": 0.36, "0 to 0.3 eV": 0.36, "0 to 1.5 eV": 0.33}, "shares_at_the_fermi_level_percent": {"In 5p": 45, "Ca 3d": 21, "Ag 4d": 6, "In 5s": 6, "the rest": 22}, "states_at_the_fermi_level_per_eV_per_atom_of_its_element": {"Ca 3d": 0.54, "Ag 4d": 0.054, "In 5s": 0.076, "In 5p": 0.57}}, "structure": {"cell": {"a": 4.771, "c": 13.222}, "sites": [["Ca", "2b", 0, 0, 0.25], ["Ag", "2a", 0, 0, 0], ["Ag", "4f", "1/3", "2/3", 0.1363], ["In", "4f", "1/3", "2/3", 0.5893]], "relaxed_in": "r²SCAN", "starting_structure": "a calculated one from the Alexandria database"}, "ground_state": {"method": "r²SCAN", "program": "our DFT code", "energy_above_hull_meV_per_atom": 49, "magnetic_order": "none"}, "notes_on_the_results": {"notes": ["Within 1.5 eV of the Fermi level the density of states, per eV and atom and averaged over about 0.1 eV, is highest (0.49) at the upper end of that range. Within 1.5 eV of the Fermi level it is lowest (0.28) at +0.65 eV.", "The remaining notes are on the crystal's structure and ground state.", "Another structure of this formula, one from Alexandria in space group C2/m, lies 15 meV per atom below the crystal."]}, "run_times": {"this_property": ["Our DFT code, r²SCAN single point with density of states, 2 runs (12 atoms, 243 k-points, 1,280-point k-mesh for the density of states): 34 to 40 s each on 16 vCPUs (Intel Xeon).", "Of these, the runs added for the analysis of the shells (methods run: r²SCAN) used 11 vCPU-minutes.", "Of these, the runs added for the analysis of the Fermi level (methods run: r²SCAN) used 9.1 vCPU-minutes.", "A calculation may also rest on runs that weren't added for it."]}}